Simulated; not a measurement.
{"material": "MoSeS on ZrSeS", "family": "stacked monolayers of transition-metal dichalcogenides", "design": {"first": "ZrSeS", "second": "MoSeS"}, "what": "The band offsets of one monolayer on another. The barrier for an electron is the second sheet's conduction edge less the first's, and for a hole the first's valence edge less the second's. Where a sheet's two faces are of different elements, the one named last faces the other sheet. A polar sheet's free structure may be given either way up. No sheet's stability was tested. Structures are Cartesian, in Å.", "method": "Each free sheet is relaxed in r²SCAN+rVV10 within its structure type, after a rough relaxation in PBEsol. Its band edges against the vacuum are HSE06's, with r²SCAN's shift by spin–orbit coupling. A slightly strained common cell, relaxed in r²SCAN+rVV10, adds the dipole that joining makes. It stands for a twisted or incommensurate stack, on which the spacing and binding depend. The sheets' mixing of states and screening of each other are left out, as are excitons, and an alloy is one ordered cell. All is in VASP, without spin polarisation.", "check_against_measurements": {"summary": "Five measured barriers for electrons, all between dichalcogenides of Mo, W or Pt, were missed by 0.07 eV on average, and the difference between two that share a sheet by 0.13 eV, against 0.29 for predicting no change. Three are differences of excitons' energies that neglect their binding, so are probably too small (Baranowski 2017, Catanzaro 2023, Zhao 2024), one is converted from a valence offset (Li 2021, with Goryca 2019's gaps), and the only one from tunnelling spectra was missed by 0.26 eV (Zhang 2025). No polar sheet, no sheet of Zr, Hf or Pd, and no gap or binding energy was checked.", "properties": {"barrier for electrons": {"bar": "missed, with only five measured junctions and four independent changes, where it asks for six of each (their error in a change was 0.13 eV, against 0.29 for predicting none)", "least_change_taken_as_resolved": "0.3 eV"}}, "failed": {"barrier for holes": "an error in a change of 1.12 eV, against a bar of 0.35 and 1.07 for predicting no change, mostly through three doubtful measurements among nine"}}, "caution": "Some of these results are doubtful; see the notes after them.", "first": {"name": "ZrSeS", "formula": "ZrSeS", "structure_type": "octahedra, like CdI₂", "edges_against_the_facing_vacuum_eV": {"r2SCAN": {"valence": -6.17, "conduction": -5.092}, "HSE06": {"valence": -6.421, "conduction": -4.932}, "HSE06_with_spin_orbit_shift": {"valence": -6.305, "conduction": -4.929}}, "edges_in_this_cell's_zone": ["Γ", "M"], "gap_eV": 1.376, "least_direct_gap_eV": 1.981, "vacuum_rise_from_far_to_facing_side_eV": -0.084, "before_relaxing": {"symbols": ["S", "Zr", "Se"], "cell": [[3.6751, 0.0, 0.0], [-1.83755, 3.18273, 0.0], [0.0, 0.0, 17.151943]], "positions": [[-0.0, 2.12182, 7.0], [0.0, 0.0, 8.450097], [1.83755, 1.06091, 10.151943]]}, "relaxed": {"symbols": ["S", "Zr", "Se"], "cell": [[3.73564, 0.0, 0.0], [-1.86782, 3.235159, 0.0], [0.0, 0.0, 17.006284]], "positions": [[-0.0, 2.156773, 7.0], [-0.0, 0.0, 8.38677], [1.86782, 1.078386, 10.006284]]}}, "second": {"name": "MoSeS", "formula": "MoSeS", "structure_type": "trigonal prisms, like MoS₂", "edges_against_the_facing_vacuum_eV": {"r2SCAN": {"valence": -6.197, "conduction": -4.538}, "HSE06": {"valence": -6.444, "conduction": -4.41}, "HSE06_with_spin_orbit_shift": {"valence": -6.354, "conduction": -4.416}}, "edges_in_this_cell's_zone": ["K", "K"], "gap_eV": 1.938, "least_direct_gap_eV": 1.938, "vacuum_rise_from_far_to_facing_side_eV": 0.748, "before_relaxing": {"symbols": ["S", "Mo", "Se"], "cell": [[3.1571, 0.0, 0.0], [-1.57855, 2.734129, 0.0], [0.0, 0.0, 17.374148]], "positions": [[-0.0, 1.822753, 7.0], [0.0, 0.0, 8.576602], [-0.0, 1.822753, 10.374148]]}, "relaxed": {"symbols": ["S", "Mo", "Se"], "cell": [[3.239897, 0.0, 0.0], [-1.619949, 2.805833, 0.0], [0.0, 0.0, 17.215508]], "positions": [[-0.0, 1.870555, 7.0], [-0.0, 0.0, 8.522285], [-0.0, 1.870555, 10.215508]]}}, "alignment": "type I, with both carriers lowest in ZrSeS", "barriers_from_first_into_second_eV": {"electron": 0.501, "hole": 0.06}, "stack": {"principal_strains": [[0.0007, 0.0007], [-0.0007, -0.0007]], "spacing_A": 3.346, "rigid_binding_meV_per_A2": 15.39, "rise_of_second_sheet_by_the_dipole_eV": -0.012, "before_relaxing": {"symbols": ["S", "Zr", "Se", "S", "Zr", "Se", "S", "Zr", "Se", "S", "Mo", "Se", "S", "Mo", "Se", "S", "Mo", "Se", "S", "Mo", "Se"], "cell": [[6.475058, 0.0, 0.0], [-3.237529, 5.607564, 0.0], [0.0, 0.0, 23.623792]], "positions": [[2.158353, 3.738376, 10.006284], [0.0, 3.738376, 8.619514], [1.079176, 1.869188, 7.0], [2.158353, 0.0, 10.006284], [0.0, 0.0, 8.619514], [-2.158353, 3.738376, 7.0], [-1.079176, 1.869188, 10.006284], [3.237529, 1.869188, 8.619514], [4.316705, 0.0, 7.0], [0.31, 2.039188, 13.408284], [-1.308764, 2.973782, 14.930569], [0.31, 2.039188, 16.623792], [3.547529, 2.039188, 13.408284], [1.928765, 2.973782, 14.930569], [3.547529, 2.039188, 16.623792], [-1.308765, 4.84297, 13.408284], [0.31, 0.17, 14.930569], [-1.308765, 4.84297, 16.623792], [1.928764, 4.84297, 13.408284], [3.547529, 0.17, 14.930569], [1.928764, 4.84297, 16.623792]]}, "relaxed": {"symbols": ["S", "Zr", "Se", "S", "Zr", "Se", "S", "Zr", "Se", "S", "Mo", "Se", "S", "Mo", "Se", "S", "Mo", "Se", "S", "Mo", "Se"], "cell": [[6.475058, 0.0, 0.0], [-3.237529, 5.607564, 0.0], [0.0, 0.0, 23.567505]], "positions": [[2.157913, 3.736379, 10.004549], [4.1e-05, 3.738189, 8.618955], [1.078524, 1.869396, 7.0], [2.158412, 0.002501, 10.001395], [-7e-05, 0.000256, 8.620558], [4.316473, 3.738251, 7.000491], [-1.079701, 1.86888, 10.00601], [3.236783, 1.869084, 8.620558], [4.316677, -0.000133, 7.000315], [0.312906, 2.039463, 13.348168], [-1.308685, 2.972457, 14.872797], [0.310728, 2.039533, 16.567025], [3.546599, 2.039106, 13.346492], [1.929116, 2.974394, 14.872555], [3.548062, 2.039586, 16.566858], [-1.309468, 4.839165, 13.353951], [0.310025, 0.170126, 14.87283], [-1.308195, 4.843241, 16.567505], [1.927924, 4.845244, 13.350384], [3.546803, 0.170204, 14.872897], [1.929363, 4.843568, 16.567201]]}}, "notes_on_the_results": {"warnings": ["One barrier is too near zero for this method to settle the type of alignment."]}, "run_times": ["r²SCAN+rVV10 relaxation of a free sheet in VASP, on 9×9 k-points (3 atoms): 398 s on 16 vCPUs (AMD EPYC).", "r²SCAN and HSE06 bands of a free sheet in VASP, on 12×12 k-points (3 atoms): 125 s on 16 vCPUs (Intel Xeon).", "r²SCAN bands of a free sheet with spin–orbit coupling in VASP, on 24×24 k-points (3 atoms): 272 s on 16 vCPUs (AMD EPYC).", "r²SCAN+rVV10 relaxation of a free sheet in VASP, on 10×10 k-points (3 atoms): 259 s on 16 vCPUs (AMD EPYC).", "r²SCAN and HSE06 bands of a free sheet in VASP, on 18×18 k-points (3 atoms): 279 s on 16 vCPUs (Intel Xeon).", "r²SCAN bands of a free sheet with spin–orbit coupling in VASP, on 36×36 k-points (3 atoms): 435 s on 16 vCPUs (Intel Xeon).", "r²SCAN+rVV10 search for the stack's spacing in VASP, on 4×4 k-points (21 atoms): 555 s on 16 vCPUs (AMD EPYC).", "r²SCAN+rVV10 relaxation of the stack in VASP, on 4×4 k-points (21 atoms): 583 s on 16 vCPUs (AMD EPYC).", "r²SCAN+rVV10 energy and dipole of the stack in VASP, on 4×4 k-points (21 atoms): 287 s on 16 vCPUs (Intel Xeon).", "r²SCAN+rVV10 energy and dipole of the stack's lower sheet in VASP, on 4×4 k-points (9 atoms): 151 s on 16 vCPUs (AMD EPYC).", "r²SCAN+rVV10 energy and dipole of the stack's upper sheet in VASP, on 4×4 k-points (12 atoms): 234 s on 16 vCPUs (AMD EPYC)."]}